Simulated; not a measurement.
{"property": "binding of a point defect to a dislocation", "host": "ZnTe", "host_structure": "zinc-blende", "dislocation": "perfect screw dislocation", "burgers_vector": "1/2⟨110⟩, 4.32 Å long", "line": "⟨110⟩", "form": "another bonding, which relaxed from the start 'glide set, reconstructed with a double period'", "defect": "Zn in place of Te", "series": ["Substitutes for Te, and its vacancy, at the perfect screw dislocation (glide set) in ZnTe, by defect", "Zn in place of Te at the dislocations of ZnTe, by dislocation"], "definition": "The defect's energy in the perfect crystal less that at its best place found at the core, each over the same cell without it, so that a positive value means attraction. The defect is defined by the atoms added and removed, and may take any shape. The main value has the Fermi level at the middle of each method's own gap, and on each side the charge that HSE06 makes stable there, among those found. The cores' own bands keep their filling.", "cell": "A periodic cell of 576 atoms, 17.3 Å long along the line, has two straight dislocations of opposite sign. Each lies 21 Å from the nearest other, and the cell was strained to cancel its mean stress, except along the line. They were begun undissociated, and the cell is too small for widely split partials. One dislocation takes the defect.", "method": "Plane-wave PAW DFT in our DFT code, at 0 K, with no vibrations or spin–orbit coupling. Every run has a cutoff of 330 eV (the middle of its fade, and below the program's default for many elements), with our DFT code's larger frozen core for Te, and Gaussian smearing of 0.01 eV. r²SCAN relaxed the structures, at its own lattice. The values in HSE06 and a dielectric-dependent r²SCAN hybrid (12.7% exact exchange, which is 1/ε∞ in r²SCAN) are single points on those. Each supercell's energy follows our DFT code's search for lower electronic states, magnetic ones included. The reference is a perfect supercell of 576 atoms with the same length along the line. Forces are under 0.02 eV/Å, at the k-point (¼, ¼, ¼). Charged cells have Kumagai and Oba's correction, with r²SCAN's static permittivity (a mean of 10.5), and the two cells are aligned by the potential at the atoms farthest from the cores. A charge counts only where our own test finds its carriers bound to the defect, and not spread through the cell or along a core. A carrier that only a hybrid's own relaxation would trap is missed.", "search": "At the core the learned potential PET-MAD made 56 relaxations, from unlike sites and from random leaps. At each charge of the main search another learned potential relaxed 36 starts. DFT relaxed 42 structures: the lowest of those and some sites picked for their strain or bonding, and at other charges its own lowest and some with a bond opened. The perfect crystal was searched likewise, with 26 in DFT.", "known_errors": "This kind of calculation missed its small check against measurements. In Si, r²SCAN binds neutral O 44% and neutral B 90% more strongly than measured, and neutral Au 53% more weakly, though measurements average over sites. A weaker check of sites, mostly against images of nitride alloys, passed with 9 of 10: in eight cases in GaN, AlN and diamond (four from one experiment) r²SCAN puts the solute on the observed side of the core, as its size alone would, and in GaN it picks the dislocation that gathers more Al, but not the one that gathers more Mg. Binding energies in other hosts, and the charge levels, are unchecked. In 15 repeats, a cell with 1.8 times the atoms changed r²SCAN's binding by 0.025 eV (3%) on average, and by up to 0.08 eV (20%) for a charged dopant in GaAs. In 5, a longer line changed it by 0.016 eV (1%) on average. In 29 random cases, two searches from different seeds, one twice as wide and neither with exchanges of atoms, gave main values within 0.05 eV in 25. For a vacancy and an interstitial in SiC they differed by 0.6 and 0.7 eV (19 and 66%). In 6 cases the energy at some charge differed by over 0.1 eV, so the other charges and the levels are less sure. On 67 bindings in 14 semiconductors, r²SCAN in VASP differed by 0.024 eV (2%) on average, and at most by 0.18 eV (43%), for Cu in InP. That leaves out five in which VASP ended in another spin state, and those in which it gave no value. In 58 tests of r²SCAN, PBEsol and RPBE on small cells, these settings gave forces within 0.5% of those at 600 eV with the default cores.", "charge": {"at_the_core": 0, "in_the_perfect_crystal": 0}, "binding_energy_eV": {"r²SCAN": 1.77, "HSE06": 1.84, "dielectric-dependent r²SCAN hybrid": 1.89}, "agreement": "All find attraction. They span 0.12 eV, or 7% of their mean size.", "by_charge": {"+2": {"r²SCAN at the core": "2 Zn + 1 Te at 2.44–2.72 Å, 0.0 μB", "r²SCAN in the perfect crystal": "3 Zn at 2.82–2.83 Å, 0.0 μB", "binding_eV": {"r²SCAN": 1.5, "HSE06": 1.51}}, "+1": {"r²SCAN at the core": "3 Zn + 1 Te at 2.44–2.75 Å, 1.0 μB", "r²SCAN in the perfect crystal": "2 Zn at 2.46 Å, 1.0 μB", "binding_eV": {"r²SCAN": 1.46, "HSE06": 1.46}}, "0": {"r²SCAN at the core": "3 Zn + 1 Te at 2.39–2.80 Å, 0.0 μB", "r²SCAN in the perfect crystal": "4 Zn at 2.52–2.56 Å, 0.0 μB", "binding_eV": {"r²SCAN": 1.77, "HSE06": 1.84}}, "−1": {"r²SCAN at the core": "4 Zn at 2.45–2.82 Å, 1.0 μB", "r²SCAN in the perfect crystal": "4 Zn at 2.42–2.58 Å, 1.0 μB", "binding_eV": {"r²SCAN": 1.54, "HSE06": 1.56}}, "−2": {"r²SCAN at the core": "4 Zn at 2.33–2.70 Å, 0.0 μB", "r²SCAN in the perfect crystal": "4 Zn at 2.31–2.49 Å, 0.0 μB", "binding_eV": {"r²SCAN": 1.94, "HSE06": 2.0}}}, "charge_levels": {"about": "Transitions between the charges that count, in eV above the perfect crystal's valence edge, so with no shallow, hydrogen-like ones. HSE06 has only the charges that r²SCAN makes stable, or nearly so, in or near its gap, at the core or in the crystal. The core's are given only within the window in which the clean core stays neutral, as judged by the clean array's bands and by opening or forming a bond to trap two carriers, with like trials of one. Here it's narrowed by a deeper trap, which separate runs found by relaxing a guest's charged form without the guest.", "r²SCAN": {"crystal's_gap": 1.8, "in_the_perfect_crystal": {"+2/+1": 0.52, "+1/0": 0.7, "0/−1": 1.11, "−1/−2": 1.56}, "window": [0.12, 1.45], "at_the_core": {"+2/0": 0.47, "0/−2": 1.25}, "binding_eV_with_the_Fermi_level_at_the_window's_ends": [1.5, 1.83]}, "HSE06": {"crystal's_gap": 2.24, "in_the_perfect_crystal": {"+2/+1": 0.9, "+1/0": 1.08, "0/−1": 1.49, "−1/−2": 1.93}, "window": [0.3, 1.84], "at_the_core": {"+2/0": 0.83, "0/−2": 1.63}, "binding_eV_with_the_Fermi_level_at_the_window's_ends": [1.51, 1.91]}}, "by_place": {"about": "r²SCAN's binding at each unlike place that it relaxed, with the charge 0 there and in the perfect crystal.", "columns": ["x from the core's middle (Å)", "y", "the clean site's volume (% over the crystal's)", "nearest atoms", "binding (eV)"], "rows": [[0.3, -1.0, 9.9, "3 Zn + 1 Te at 2.39–2.80 Å", 1.77], [3.1, 3.1, 2.4, "3 Zn + 1 Te at 2.39–2.78 Å", 1.7], [0.3, -1.0, 9.9, "3 Zn + 1 Te at 2.39–2.79 Å", 1.56], [-0.8, 2.8, 0.7, "4 Zn at 2.52–2.57 Å", 1.47], [1.7, 0.4, 9.9, "3 Zn + 2 Te at 2.45–2.97 Å", 1.47], [1.5, -0.2, 9.9, "2 Zn + 1 Te at 2.41–2.82 Å", 1.44], [0.9, -1.4, 9.9, "3 Zn + 2 Te at 2.65–2.98 Å", 1.42], [4.4, -0.7, -2.1, "3 Zn at 2.34–2.60 Å", 1.4], [0.5, -1.3, 9.9, "3 Zn + 1 Te at 2.35–2.85 Å", 1.34], [-10.9, 9.9, 0.2, "4 Zn at 2.52–2.56 Å", 0.12, "between the dislocations"]]}, "structures_in_r²SCAN": {"about": "Of the main states. Atoms are given in Å from the guest, with z along the line, and at the core y normal to {111}. The crystal's nearest neighbours are 2.65 Å apart. A Löwdin charge depends on its basis, and suits only a comparison of the two places.", "clean_core": {"period_ang": 4.32, "in_8.65_ang_of_line": {"rings_of_3_4_5_or_7_atoms": {}, "atoms_without_their_four_usual_neighbours": {"Te bonded to 3 Zn": 2, "Zn bonded to 3 Te": 2}}, "shortest_and_longest_bonds_ang": {"Zn–Te": [2.5, 2.8]}, "least_and_greatest_bond_angle_deg": [86, 134]}, "at_the_core": {"ang_from_the_core's_middle": 1.1, "clean_site's_Voronoi_volume_percent_over_the_crystal's": 9.9, "clean_site's_neighbours": {"Zn": 3}, "electron's_potential_energy_at_the_clean_site_over_the_far_atoms'_eV": 0.48, "nearest_atoms": "3 Zn + 1 Te at 2.39–2.80 Å", "ang_off_its_site": 1.16, "host_atoms_that_moved_over_0.3_bonds": 2, "Lowdin_charge_e": 0.6, "moment_added_to_the_cell_muB": 0.0, "atoms": ["Zn 0.00 0.00 0.00", "Zn 0.42 -2.03 1.20", "Zn -1.58 1.60 1.00", "Zn -1.49 1.51 -1.51", "Te 0.39 0.15 -2.76", "Zn 2.69 1.12 -2.01", "Te 1.60 -3.39 -0.80", "Te -2.15 -3.11 0.74", "Zn 0.36 -2.47 -2.98", "Te 3.91 0.20 0.14", "Zn 3.21 1.32 2.43", "Te -3.80 0.34 -1.95", "Te -3.57 0.43 2.37", "Zn -3.53 -2.29 -1.44", "Te -1.25 4.10 1.64", "Te 2.54 3.74 -1.27", "Zn 4.03 -2.48 -0.35"]}, "in_the_perfect_crystal": {"nearest_atoms": "4 Zn at 2.52–2.56 Å", "ang_off_its_site": 0.23, "host_atoms_that_moved_over_0.3_bonds": 1, "Lowdin_charge_e": 0.44, "moment_added_to_the_cell_muB": 0.0, "relaxation_volume_from_the_cell's_pressure_ang3": -12.2, "atoms": ["Zn 0.00 0.00 0.00", "Zn -0.10 1.28 2.16", "Zn -1.32 0.68 -2.05", "Zn -0.18 -2.52 -0.10", "Zn 2.15 1.18 0.72", "Te 3.49 0.18 -1.69", "Te -1.20 3.42 -1.90", "Te 1.17 -3.27 2.18", "Te -3.44 0.17 2.27", "Te 0.01 0.05 -4.21", "Te 1.24 -3.46 -2.07", "Te -2.60 -3.45 0.15", "Te -3.84 0.05 -1.99", "Te 2.52 3.75 0.27", "Te 0.09 0.14 4.54", "Te -1.17 3.69 2.37", "Te 3.80 0.14 2.49"]}}, "run_times": ["r²SCAN relaxation of the host alone in the dipole's cell, with a search for lower electronic states, in our DFT code (576 atoms): 56 s on one H100.", "a search of a defect's sites and shapes, with the learned potential PET-MAD, 2 runs (576 atoms): 277 to 411 s each on 16 vCPUs (AMD EPYC 9755, AMD EPYC 9845).", "r²SCAN relaxation of the defect in the dipole's cell, with a search for lower electronic states, in our DFT code, 42 runs (576 atoms): 60 to 232 s each on one H100.", "relaxations with a learned potential, and not DFT, 10 runs (576 atoms): 4 to 16 s each on one shared H100.", "r²SCAN relaxation of the host after the guest has left, in the dipole's cell, with a search for lower electronic states, in our DFT code, 8 runs (576 atoms): 58 to 76 s each on one H100.", "HSE06 single point of the defect in the dipole's cell, with a search for lower electronic states, in our DFT code, 5 runs (576 atoms): 133 to 148 s each on one H100.", "HSE06 single point of the host alone in the dipole's cell, with a search for lower electronic states, in our DFT code (576 atoms): 124 s on one H100.", "r²SCAN relaxation of carriers that the clean core traps, in the dipole's cell, with a search for lower electronic states, in our DFT code, 8 runs (576 atoms): 65 to 171 s each on one H100.", "HSE06 single point of carriers that the clean core traps, in the dipole's cell, with a search for lower electronic states, in our DFT code (576 atoms): 128 s on one H100.", "dielectric-dependent r²SCAN hybrid single point of the defect in the dipole's cell, with a search for lower electronic states, in our DFT code (576 atoms): 193 s on one H100.", "dielectric-dependent r²SCAN hybrid single point of the host alone in the dipole's cell, with a search for lower electronic states, in our DFT code (576 atoms): 191 s on one H100.", "r²SCAN relaxation of the host alone in the perfect supercell, with a search for lower electronic states, in our DFT code (576 atoms): 49 s on one H100.", "r²SCAN relaxation of the defect in the perfect supercell, with a search for lower electronic states, in our DFT code, 26 runs (576 atoms): 65 to 182 s each on one H100.", "HSE06 single point of the defect in the perfect supercell, with a search for lower electronic states, in our DFT code, 5 runs (576 atoms): 121 to 136 s each on one H100.", "HSE06 single point of the host alone in the perfect supercell, with a search for lower electronic states, in our DFT code (576 atoms): 127 s on one H100.", "dielectric-dependent r²SCAN hybrid single point of the defect in the perfect supercell, with a search for lower electronic states, in our DFT code (576 atoms): 185 s on one H100.", "dielectric-dependent r²SCAN hybrid single point of the host alone in the perfect supercell, with a search for lower electronic states, in our DFT code (576 atoms): 191 s on one H100."]}